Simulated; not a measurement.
{"formula": "Li4Sc3InS8", "space_group": "R-3m", "property": "band gap", "method": {"name": "HSE06, without phonons or spin–orbit coupling, but for the values that name the coupling", "program": "dft", "known_error": "In our tests on 150 semiconductors to which it gave 1 to 4 eV, HSE06 missed the measured gap by 0.3 eV on average, and was up to about 1 eV too narrow in ionic ones."}, "notes": ["Whether the gap is direct is left open, since the calculated cell is nearly 4 copies of a smaller one, whose bands it folds together."], "values": {"band_gap_eV": 2.31, "gap_type": null, "least_direct_gap_eV": null, "band_gap_with_spin_orbit_eV": 2.28}, "structure": {"cell": {"a": 7.413, "c": 18.333}, "sites": [["Li", "3a", 0, 0, 0], ["Li", "9e", 0.5, 0, 0], ["Sc", "9d", 0.5, 0, 0.5], ["In", "3b", 0, 0, 0.5], ["S", "6c", 0, 0, 0.2459], ["S", "18h", 0.1649, 0.8351, 0.086]], "relaxed_in": "r²SCAN", "starting_structure": "a calculated one from the Alexandria database"}, "ground_state": {"method": "r²SCAN", "program": "dft", "energy_above_hull_meV_per_atom": 24, "band_gap_eV": 1.75, "magnetic_order": "none"}, "notes_on_the_results": {"notes": ["The gap with spin–orbit coupling is HSE06's, less the 0.03 eV that the coupling takes from the gap in r²SCAN on this structure."]}, "run_times": {"this_property": ["HSE06 single point with band energies (16 atoms, 3×3×3 k-mesh, bands at 4 k-points): 36 s on 16 vCPUs (Intel Xeon).", "r²SCAN+SOC single point with band energies (16 atoms, 3×3×3 k-mesh, with a search for the band edges over many further k-points): 12 s on 16 vCPUs (Intel Xeon).", "Together these used 13 vCPU-minutes.", "Of these, the runs added for a study of the band edges with spin–orbit coupling (methods run: r²SCAN+SOC) used 3.2 vCPU-minutes.", "A calculation may also rest on runs that weren't added for it."]}}